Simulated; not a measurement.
{"formula": "WSeS", "space_group": "P-3m1", "property": "point defect", "of": {"defect": "Nb on W's site"}, "method": {"name": "HSE06 supercell at one k-point, with the atoms held where r²SCAN+rVV10 left them after a search in PBEsol, and corrected for its size", "program": "VASP 6.6.1, with our DFT code for the band gap and the permittivities, and pydefect 0.10.1 for the correction", "known_error": "Only two deep acceptors' levels were checked, which were 0.06 and 0.13 eV deeper than measured."}, "notes": ["Charges from +1 to −1 were calculated, in a supercell of 54 atoms whose images lie 9.7 Å apart. There, at one mean-value k-point, away from Γ, VASP relaxed nine defect structures with PBEsol, and then, with r²SCAN+rVV10, the best at each charge that the defect held. A relaxation stops, often at its first step in the second functional, once it is predicted to gain under 4 meV more in the first or 8 meV in the second, and that gain is counted. One that runs out of steps may have up to 50 meV left. The size correction (after Kumagai and Oba) uses a static permittivity of 5.9 to 14.1 by axis.", "Where Nb has a partly filled d or f shell, its levels are less sure, since its structures and spins are r²SCAN's, and a hybrid too can misplace such a shell.", "Only the nearest neighbours are listed, so longer bonds may be left out."], "caution": "Some of these results are doubtful; see the notes after them.", "structure": {"cell": {"a": 3.234, "c": 12.83}, "sites": [["W", "2d", "1/3", "2/3", 0.2402], ["Se", "2d", "1/3", "2/3", 0.6274], ["S", "2d", "1/3", "2/3", 0.879]], "relaxed_in": "r²SCAN+rVV10", "starting_structure": "a calculated one from the Materials Project"}, "values": {"host_band_gap_eV": 1.39, "stable_charges": [0, -1], "transition_levels": [{"charges": "0/-1", "above_valence_band_eV": null, "below_conduction_band_eV": null}]}, "ground_state": {"method": "r²SCAN+rVV10", "program": "our DFT code", "energy_above_hull_meV_per_atom": 11, "magnetic_order": "none"}, "notes_on_the_results": {"notes": ["VASP then ran HSE06 on three of the defect's structures and on the perfect cell, with the atoms held. Those are the states that were stable in r²SCAN or might become so, and the hybrid hasn't tested any other charge. The valence-band top is the perfect cell's highest level, moved by r²SCAN's step from its k-point to the true top, and the gap of 1.4 eV is HSE06's by our DFT code. These values leave out spin–orbit coupling, which narrows the ground state's gap by 0.05 eV.", "A carrier is widely spread in the hybrid. In so small a cell its exchange with itself and the size correction then make its level too deep, so that isn't settled. In our tests such acceptors came out 0.15 to 0.35 eV deeper than measured.", "As the Fermi level rises through the gap, the defect's charge goes from 0 to −1. (0/−1) isn't settled, and came out 0.19 eV above the valence-band top and 1.20 eV below the conduction-band bottom. No positive state was found to be stable in the gap (though the crossing (+1/0) lies only 0.01 eV inside the valence band).", "Counting from the valence-band top, the study from r²SCAN+rVV10's energies, in the same gap, has (0/−1) shallow, about 0.097 eV from the valence-band top by a hydrogen-like model.", "At a charge of 0, with one unpaired electron, it has 3 S at 2.46 Å and 3 Se at 2.57 Å, where W had 3 S at 2.41 Å and 3 Se at 2.52 Å. At a charge of −1, it has 3 S at 2.46 Å and 3 Se at 2.56 Å, where W had 3 S at 2.41 Å and 3 Se at 2.52 Å.", "At a charge of 0 a carrier has a wide orbital, which in so small a cell gains up to 0.13 eV too much by exchange with itself, so it may be bound that much less.", "The remaining notes are on the crystal's structure and ground state.", "Only estimates put some other structures of this formula higher, so one may still be lower. They rest on stored DFT results in VASP's r²SCAN+rVV10, shifted by a fit to the scale of our DFT code's r²SCAN+rVV10. Only the shift depends on structures that a learned potential relaxed.", "At its size, the gap in r²SCAN+rVV10 is typically 20 to 40% too narrow, by our tests, and can be under half the real one."]}, "run_times": {"this_property": ["Our DFT code, r²SCAN single point, 2 runs (6 atoms): 6 s (98 k-points) and 8 s (432 k-points) on 4 vCPUs (AMD EPYC).", "Our DFT code, r²SCAN single point with band energies, 4 runs (6 atoms): from 5 s (225 k-points, bands at 4 k-points) to 11 s (98 k-points, bands at 96 k-points) on 4 vCPUs (AMD EPYC), summing to 30 s.", "Our DFT code, HSE06 single point with band energies (6 atoms, 225 k-points, bands at 4 k-points): 71 s on 16 vCPUs (Intel Xeon).", "Our DFT code, r²SCAN DFPT Γ-point phonons, permittivity and Born charges with their ground state (6 atoms, 225 k-points, further k-points of its own for the field's response): 32 s on 4 vCPUs (AMD EPYC 9R45).", "pydefect, finite-size charge corrections, 11 runs: 2 to 4 s each on 4 vCPUs, summing to 28 s.", "Its runs, timed or not, include those on the perfect crystal, and the semilocal search for the defect's structures."]}}